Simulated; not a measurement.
{"material": "amorphous Si₀.₆Nb₀.₄O₂.₂ on InP", "family": "amorphous insulators on silicon, germanium and other cubic channels", "design": {"channel": "InP", "host": "Si", "guest": "Nb", "share": 0.4, "nitrogen": 0}, "what": "one cell of amorphous Si₀.₆Nb₀.₄O₂.₂", "formula": "Nb14O77Si21", "method": "Quenched from the melt with the learned potential PET-MAD, which also gave the vibrations, and relaxed with its cell in r²SCAN (our DFT code). The gap with vibrations is from one snapshot, so its difference from the gap at rest is noisy. A gap is at Γ. It passes over one filled level for every 20 anions, and up to as many empty ones that are spread over fewer than ten atoms. The optical permittivity is from r²SCAN in VASP.", "check_against_measurements": {"summary": "This method failed its check, against internal photoemission from one group on 12 channels and photoemission from seven groups on silicon. Between channels, a change in the insulator's conduction edge over the channel's valence edge was 0.68 eV off (root mean square), where 0.5 was allowed and predicting no change gives 0.70. A change of insulator was 0.69 eV off for electrons, against 0.64, and 0.87 for holes, against 0.92. Without silica, both were about twice as far off as predicting no change. Against internal photoemission, the conduction edges of insulators other than silica lay 0.5 eV too low on silicon, on average, and 0.5 eV too high on germanium. Barriers for holes were 0.7 eV too high on average, and Al₂O₃'s and HfO₂'s on silicon 0.9 to 2.3 eV too high. Nine of the alloy channels weren't compared, SiGe among them. The channel's gap, which the barrier for electrons subtracts, is unchecked, as are the density, the permittivity and the bonds.", "properties": {}}, "caveats": ["By our own rule, a cell is partly crystallised if its cations' strongest Bragg peak is over half a perfect crystal's. Glassy ones have 0.15 to 0.4 of it, and some lie between.", "The hybrid's gaps of these glasses can miss those of real films by about 2 eV either way. Silica's is 9.9 eV against a measured 8.9 (Afanas'ev and Stesmans, 2000)."], "quench_ps": 13.8, "partly_crystallised": false, "density_g_cm3": 2.786, "optical_permittivity_zz": 2.732, "gap_ev": {"r2scan": 3.916, "hse06": 5.021, "dielectric_dependent_pbe0": 6.915, "dielectric_dependent_pbe0_with_vibrations": 6.74}, "cations": {"Nb": {"anions_around": 5.286, "median_bond_angstrom": 1.935}, "Si": {"anions_around": 4.0, "median_bond_angstrom": 1.619}}, "largest_force_left_ev_angstrom": 0.041, "structure_from_learned_potential": {"lattice_angstrom": [[12.367, 0.0, 0.0], [0.0, 12.367, 0.0], [0.0, 0.0, 12.367]], "sites_fractional": [["O", 0.8212, 0.0121, 0.149], ["O", 0.908, 0.1514, 0.3], ["O", 0.2284, 0.1332, 0.5517], ["Si", 0.2182, 0.4623, 0.8824], ["O", 0.529, 0.4392, 0.914], ["Si", 0.2477, 0.2325, 0.9388], ["Si", 0.5703, 0.4136, 0.0358], ["O", 0.8726, 0.5027, 0.5496], ["O", 0.8409, 0.0907, 0.4978], ["O", 0.3213, 0.6729, 0.0441], ["O", 0.8372, 0.5097, 0.758], ["O", 0.5311, 0.2927, 0.0692], ["O", 0.6227, 0.1061, 0.1297], ["O", 0.6292, 0.0627, 0.5584], ["O", 0.575, 0.7728, 0.7164], ["Si", 0.4675, 0.5811, 0.4674], ["Nb", 0.1712, 0.2694, 0.5564], ["O", 0.751, 0.7863, 0.8331], ["O", 0.9633, 0.8906, 0.0013], ["Si", 0.566, 0.4434, 0.7897], ["O", 0.058, 0.9983, 0.3045], ["Nb", 0.2494, 0.9617, 0.5956], ["Nb", 0.9081, 0.0272, 0.0172], ["Si", 0.5329, 0.6572, 0.6763], ["O", 0.3068, 0.5588, 0.8713], ["O", 0.9429, 0.0702, 0.6873], ["O", 0.6126, 0.9504, 0.8138], ["O", 0.0094, 0.6056, 0.674], ["Si", 0.1147, 0.3752, 0.0824], ["O", 0.4954, 0.7477, 0.1473], ["O", 0.423, 0.0918, 0.1688], ["O", 0.3059, 0.8703, 0.1044], ["Nb", 0.4392, 0.8321, 0.0115], ["O", 0.3986, 0.0082, 0.5963], ["O", 0.0125, 0.0919, 0.1186], ["O", 0.1088, 0.201, 0.2737], ["Si", 0.8405, 0.7938, 0.7386], ["O", 0.1037, 0.7453, 0.0878], ["Nb", 0.8349, 0.3397, 0.0547], ["O", 0.9855, 0.1007, 0.8963], ["O", 0.8614, 0.3139, 0.6827], ["Nb", 0.4942, 0.1432, 0.04], ["O", 0.5581, 0.6327, 0.5485], ["O", 0.9823, 0.3769, 0.0908], ["O", 0.1566, 0.9874, 0.7089], ["Si", 0.8226, 0.1737, 0.3997], ["Si", 0.2852, 0.6807, 0.9161], ["Nb", 0.4961, 0.1047, 0.5262], ["Nb", 0.2279, 0.7576, 0.1616], ["O", 0.7113, 0.1452, 0.3378], ["O", 0.957, 0.8017, 0.7958], ["O", 0.0746, 0.4239, 0.5882], ["Si", 0.1112, 0.5254, 0.6661], ["O", 0.2085, 0.5993, 0.6211], ["Si", 0.1728, 0.9491, 0.3396], ["Si", 0.3068, 0.6814, 0.6007], ["O", 0.7777, 0.0129, 0.9302], ["O", 0.1602, 0.2617, 0.0325], ["O", 0.8252, 0.2975, 0.4458], ["O", 0.3173, 0.2359, 0.2752], ["O", 0.8084, 0.8984, 0.6618], ["O", 0.4749, 0.25, 0.5642], ["O", 0.3059, 0.6366, 0.2393], ["O", 0.1978, 0.3305, 0.4147], ["Si", 0.6768, 0.0552, 0.8592], ["Nb", 0.9226, 0.354, 0.5508], ["O", 0.2757, 0.8098, 0.611], ["O", 0.8244, 0.6947, 0.6536], ["O", 0.8503, 0.3485, 0.8969], ["O", 0.7013, 0.4256, 0.0387], ["O", 0.675, 0.3727, 0.7723], ["O", 0.3576, 0.6531, 0.4822], ["O", 0.2724, 0.0266, 0.3075], ["Nb", 0.0763, 0.1084, 0.7772], ["O", 0.021, 0.2476, 0.506], ["Si", 0.0223, 0.1096, 0.2461], ["O", 0.1614, 0.7096, 0.8859], ["O", 0.1879, 0.8288, 0.2937], ["O", 0.7283, 0.1152, 0.7515], ["O", 0.1703, 0.9398, 0.4711], ["O", 0.94, 0.6445, 0.9656], ["O", 0.1558, 0.4694, 0.9995], ["O", 0.5026, 0.5893, 0.3404], ["Si", 0.366, 0.1141, 0.281], ["O", 0.5879, 0.5669, 0.7526], ["O", 0.3584, 0.7871, 0.8846], ["Si", 0.1993, 0.2921, 0.2902], ["O", 0.4017, 0.6553, 0.6872], ["Si", 0.8829, 0.5792, 0.6571], ["O", 0.2003, 0.1366, 0.8653], ["O", 0.0968, 0.2343, 0.7033], ["O", 0.3614, 0.1868, 0.9811], ["O", 0.2734, 0.344, 0.8741], ["O", 0.5063, 0.5013, 0.1148], ["Si", 0.6252, 0.8209, 0.8279], ["Nb", 0.4482, 0.6166, 0.1979], ["Si", 0.8045, 0.3856, 0.7826], ["Nb", 0.8065, 0.0464, 0.64], ["O", 0.2923, 0.3506, 0.6131], ["Nb", 0.0186, 0.7534, 0.9363], ["O", 0.8288, 0.1891, 0.0397], ["O", 0.4715, 0.3971, 0.7131], ["O", 0.47, 0.9723, 0.0006], ["O", 0.7754, 0.3008, 0.1913], ["O", 0.4476, 0.4558, 0.5047], ["O", 0.5676, 0.78, 0.9376], ["Nb", 0.7503, 0.1424, 0.1853], ["O", 0.5914, 0.1349, 0.9168], ["O", 0.1346, 0.4751, 0.7837], ["Si", 0.4206, 0.3667, 0.5979], ["O", 0.172, 0.3866, 0.2017], ["O", 0.4555, 0.101, 0.3796]]}, "structure_after_r2scan": {"lattice_angstrom": [[12.401, -0.022, 0.055], [-0.022, 12.069, 0.255], [0.055, 0.255, 12.438]], "sites_fractional": [["O", 0.8212, 0.0038, 0.1569], ["O", 0.9092, 0.1477, 0.3003], ["O", 0.2267, 0.1337, 0.5494], ["Si", 0.2134, 0.4667, 0.8752], ["O", 0.5316, 0.4418, 0.9109], ["Si", 0.2521, 0.2323, 0.9375], ["Si", 0.5761, 0.4174, 0.0319], ["O", 0.8717, 0.5104, 0.5459], ["O", 0.8414, 0.0965, 0.502], ["O", 0.3174, 0.6739, 0.0401], ["O", 0.8471, 0.507, 0.7545], ["O", 0.5372, 0.2943, 0.0724], ["O", 0.6215, 0.097, 0.1359], ["O", 0.6297, 0.0645, 0.5636], ["O", 0.5684, 0.7817, 0.7122], ["Si", 0.4753, 0.591, 0.4644], ["Nb", 0.1714, 0.2739, 0.5562], ["O", 0.737, 0.7744, 0.8372], ["O", 0.9577, 0.88, 0.0161], ["Si", 0.5693, 0.4431, 0.7869], ["O", 0.0603, 0.9901, 0.3044], ["Nb", 0.2476, 0.9629, 0.5967], ["Nb", 0.9068, 0.0224, 0.0236], ["Si", 0.536, 0.6625, 0.6695], ["O", 0.301, 0.5671, 0.8641], ["O", 0.9476, 0.0744, 0.6922], ["O", 0.6122, 0.9538, 0.8188], ["O", 0.011, 0.6167, 0.6597], ["Si", 0.1168, 0.3721, 0.0791], ["O", 0.4869, 0.7538, 0.1435], ["O", 0.4204, 0.0957, 0.1708], ["O", 0.2924, 0.8715, 0.0996], ["Nb", 0.4252, 0.835, 0.0069], ["O", 0.3969, 0.0075, 0.5988], ["O", 0.011, 0.0912, 0.1205], ["O", 0.1091, 0.1987, 0.2756], ["Si", 0.8321, 0.7901, 0.7487], ["O", 0.1004, 0.7309, 0.0995], ["Nb", 0.8371, 0.3384, 0.0485], ["O", 0.9901, 0.0922, 0.9005], ["O", 0.858, 0.311, 0.6747], ["Nb", 0.4968, 0.144, 0.0423], ["O", 0.5644, 0.6465, 0.5421], ["O", 0.9851, 0.3675, 0.0863], ["O", 0.1582, 0.9823, 0.714], ["Si", 0.8245, 0.1766, 0.3974], ["Si", 0.275, 0.6861, 0.9152], ["Nb", 0.4978, 0.1044, 0.5272], ["Nb", 0.2259, 0.7501, 0.1653], ["O", 0.7127, 0.1469, 0.3397], ["O", 0.9447, 0.7915, 0.8114], ["O", 0.0726, 0.4276, 0.5851], ["Si", 0.1096, 0.5306, 0.6588], ["O", 0.2125, 0.5974, 0.6111], ["Si", 0.1746, 0.9413, 0.3434], ["Si", 0.312, 0.6811, 0.5947], ["O", 0.7792, 0.0067, 0.9347], ["O", 0.1693, 0.2585, 0.0353], ["O", 0.831, 0.3052, 0.4343], ["O", 0.3166, 0.2382, 0.2797], ["O", 0.8056, 0.9042, 0.6766], ["O", 0.4764, 0.2514, 0.5638], ["O", 0.3108, 0.6229, 0.2362], ["O", 0.1933, 0.3361, 0.4115], ["Si", 0.6803, 0.0563, 0.8641], ["Nb", 0.9216, 0.3585, 0.5437], ["O", 0.2791, 0.8091, 0.6125], ["O", 0.8207, 0.6993, 0.6562], ["O", 0.8548, 0.338, 0.8909], ["O", 0.707, 0.4293, 0.0283], ["O", 0.678, 0.3712, 0.772], ["O", 0.3648, 0.6633, 0.476], ["O", 0.2748, 0.0216, 0.3112], ["Nb", 0.0824, 0.1048, 0.782], ["O", 0.0206, 0.2483, 0.5104], ["Si", 0.0232, 0.106, 0.2469], ["O", 0.1486, 0.7078, 0.8939], ["O", 0.1921, 0.8195, 0.2984], ["O", 0.7322, 0.1223, 0.7569], ["O", 0.1684, 0.935, 0.4746], ["O", 0.9321, 0.6273, 0.9852], ["O", 0.1533, 0.4703, 0.9927], ["O", 0.5122, 0.5964, 0.3381], ["Si", 0.367, 0.114, 0.285], ["O", 0.5945, 0.5689, 0.7438], ["O", 0.3416, 0.7999, 0.8807], ["Si", 0.198, 0.2934, 0.2901], ["O", 0.4059, 0.6478, 0.6795], ["Si", 0.8849, 0.5847, 0.6519], ["O", 0.2039, 0.1329, 0.8701], ["O", 0.1031, 0.2357, 0.7056], ["O", 0.3697, 0.1929, 0.9749], ["O", 0.2689, 0.3468, 0.8661], ["O", 0.517, 0.5062, 0.1113], ["Si", 0.6149, 0.82, 0.8271], ["Nb", 0.4539, 0.6155, 0.1974], ["Si", 0.8076, 0.3805, 0.7779], ["Nb", 0.8117, 0.0549, 0.6476], ["O", 0.2947, 0.3537, 0.6095], ["Nb", 0.0076, 0.742, 0.9515], ["O", 0.8262, 0.1833, 0.0404], ["O", 0.4745, 0.3947, 0.714], ["O", 0.465, 0.9775, 0.0002], ["O", 0.7751, 0.2992, 0.1851], ["O", 0.4551, 0.4631, 0.5065], ["O", 0.5479, 0.7749, 0.9315], ["Nb", 0.7489, 0.1363, 0.1875], ["O", 0.5994, 0.1384, 0.9235], ["O", 0.1279, 0.4817, 0.7792], ["Si", 0.4239, 0.3692, 0.5991], ["O", 0.1711, 0.3888, 0.1972], ["O", 0.4572, 0.1006, 0.381]]}, "run_times": ["r²SCAN and HSE06 on the channel's crystal in our DFT code (8 atoms): 28 s on 16 vCPUs (AMD EPYC).", "melt, quench and vibrations of the glass with PET-MAD, 6 runs (112 atoms): 2,250 to 2,415 s each on 4 vCPUs (AMD EPYC).", "r²SCAN relaxation of the glass in our DFT code, 6 runs (112 atoms): 151 to 645 s each on 16 vCPUs (AMD EPYC, Intel Xeon).", "levels of the glass in our DFT code, once with HSE06 and twice with dielectric-dependent PBE0, 6 runs (112 atoms): 336 to 1,456 s each on 16 vCPUs (AMD EPYC, Intel Xeon).", "melt and quench of the insulator on the channel with PET-MAD, 10 runs (244 atoms): 510 to 2,086 s each on 16 vCPUs (AMD EPYC, Intel Xeon).", "r²SCAN relaxation of the stack in our DFT code, 10 runs (244 atoms): 252 to 697 s each on 16 vCPUs (AMD EPYC, Intel Xeon)."]}